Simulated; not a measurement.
{"material": "amorphous Hf₅₉Si₄₁ oxynitride with 33% N", "nominal_atomic_percent": {"Hf": 21.72, "N": 20.85, "O": 42.34, "Si": 15.09}, "how_its_cells_were_made": "The learned potential PET-MAD-S 1.6 cooled 6 melts of about 100 atoms (starting temperature 4200 to 4500 K) at 92 to 98 K/ps, with its pressure corrected to DFT's, to 45% of their starting temperature, and then to 300 K in a few ps. VASP, in r²SCAN+rVV10 without spin, then relaxed each glass's atoms and volume at 0 K. Springs kept the hot anions from pairing. So fast a quench leaves more disorder than a real glass has, and the composition may really crystallise or unmix.", "cell": "Number 5 of 6. One cell's values scatter about the glass's.", "atoms_in_the_cell": {"Hf": 21, "N": 20, "O": 42, "Si": 15}, "structure": {"method": "A learned potential's quench, last relaxed in r²SCAN+rVV10 by our DFT code.", "cubic_cell_side_angstrom": 10.645, "positions_angstrom": {"Hf": [[4.12, 3.79, 2.68], [4.48, 4.95, 10.48], [7.84, 10.44, 9.4], [9.5, 0.04, 6.05], [5.04, 6.91, 2.83], [10.07, 4.78, 3.1], [2.66, 0.38, 6.65], [6.9, 5.06, 5.0], [2.71, 1.81, 10.02], [9.38, 3.32, 6.14], [7.28, 3.93, 8.9], [6.01, 2.0, 0.64], [7.1, 9.61, 2.42], [4.62, 8.63, 8.89], [7.29, 2.07, 3.65], [9.36, 1.18, 1.32], [7.52, 6.09, 0.61], [1.71, 6.45, 8.03], [0.19, 9.23, 10.04], [1.73, 6.13, 0.84], [4.33, 3.15, 6.29]], "N": [[8.85, 8.64, 9.59], [0.46, 4.12, 5.03], [2.23, 2.83, 3.07], [9.65, 0.73, 9.83], [0.94, 7.98, 0.91], [3.79, 5.75, 1.67], [8.43, 5.91, 9.33], [10.47, 5.34, 7.34], [3.72, 10.3, 4.93], [6.48, 4.41, 0.22], [1.47, 6.8, 5.8], [9.54, 6.25, 4.65], [7.15, 0.09, 0.75], [2.57, 9.84, 2.22], [3.81, 1.95, 8.27], [6.55, 2.02, 9.13], [5.26, 1.17, 6.49], [9.37, 3.49, 9.18], [6.95, 7.22, 4.54], [3.83, 3.21, 0.51]], "O": [[2.96, 6.13, 9.78], [2.49, 2.31, 5.78], [8.4, 3.87, 4.18], [6.39, 0.19, 4.16], [5.76, 10.29, 8.76], [7.67, 7.42, 7.19], [3.34, 9.73, 7.91], [9.91, 1.77, 7.28], [5.75, 5.1, 3.29], [4.24, 0.64, 0.45], [0.57, 5.65, 9.74], [3.92, 7.16, 7.62], [8.21, 10.32, 7.4], [6.42, 7.48, 1.56], [7.77, 2.49, 1.67], [5.92, 9.18, 6.16], [1.19, 2.23, 8.78], [7.72, 4.23, 6.83], [8.63, 8.86, 5.25], [8.68, 1.66, 5.21], [8.68, 8.31, 2.68], [1.02, 8.17, 8.61], [3.96, 8.66, 0.09], [10.54, 10.17, 1.56], [6.37, 7.55, 9.41], [8.83, 5.6, 1.9], [5.97, 3.16, 4.99], [0.99, 1.89, 0.7], [1.26, 6.14, 3.1], [0.81, 10.48, 6.3], [5.06, 9.09, 2.88], [8.49, 0.39, 3.0], [3.41, 4.26, 4.67], [5.41, 4.96, 8.52], [5.26, 5.4, 6.07], [2.03, 10.42, 10.27], [5.43, 2.27, 2.59], [0.8, 8.61, 3.73], [10.21, 2.65, 2.64], [3.14, 4.72, 7.36], [3.26, 7.76, 3.87], [0.75, 4.42, 1.43]], "Si": [[5.35, 10.56, 5.4], [3.25, 9.99, 0.65], [5.35, 1.17, 8.2], [0.97, 9.13, 2.17], [1.04, 2.87, 1.92], [3.59, 9.42, 3.52], [1.67, 7.28, 4.21], [0.15, 5.76, 5.75], [8.64, 7.56, 4.09], [7.18, 8.24, 5.91], [9.91, 5.09, 8.94], [10.25, 2.04, 8.9], [1.99, 3.41, 4.64], [7.91, 7.46, 8.81], [4.45, 5.67, 7.41]]}}, "density": {"method": "The volume that VASP's r²SCAN+rVV10 gave after the learned potential's quench.", "known_error": "It was 4% from the measured density (root mean square) in 45 oxide glasses and dense films.", "g_per_cm3": 7.05}, "thermal_conductivity": {"method": "Calculated by the harmonic theory of Allen and Feldman, in r²SCAN+rVV10 without spin, by our plane-wave PAW DFT code. That relaxed the cell's atoms again at its volume, to 0.003 eV/Å, and found its force constants by perturbation theory, at 500 eV and Γ. They were interpolated to 4×4×4 wavevectors, with the long-ranged forces of the Born charges. A mode's diffusivity sums its couplings to the others by the heat flux, and we gave that sum's delta function a Gaussian's standard deviation of 1.4 meV, which is four spacings of the lower half of the modes. The modes have Bose–Einstein statistics, and the structure is frozen at every temperature. Anharmonicity, the long free paths of sound waves, any electrons' heat and a film's interfaces are left out.", "known_error": "It usually reads low, and it failed its check on films. For about 55 bulk oxide glasses at room temperature, it gave a median 0.8 of the measured value, and 0.65 to 1.1 for eight in ten. About a quarter of those were measured as diffusivities, which we multiplied by our own heat capacities. For 19 oxide and nitride films the median was 0.8 too, but that range was 0.5 to 1.6, and it predicted the changes between one laboratory's films no better than assuming none. In–Zn and In–Ga–Zn oxides read 0.45 to 0.75, and no oxide of Hf or Zr could be checked. Other temperatures are nearly unchecked, and the cold values can be much lower still, as Si₃N₄'s was at 100 K.", "at_300_k_w_per_m_k": 0.699, "along_x_y_and_z_at_300_k_w_per_m_k": [0.712, 0.644, 0.739], "by_temperature_w_per_m_k": {"100 K": 0.337, "150 K": 0.464, "200 K": 0.564, "250 K": 0.64, "300 K": 0.699, "400 K": 0.777, "500 K": 0.825, "600 K": 0.855}}, "dielectric_response": {"method": "Perturbation theory in r²SCAN+rVV10 by our DFT code, on a shifted 2×2×2 mesh, with the ions' part from the harmonic modes at Γ. One soft mode can dominate that part in a cell.", "known_error": "These weren't themselves checked against measurements. In 356 oxide cells both constants were a median 2% above those of a method in VASP, whose static constant erred by about 25% against measured oxides. That one was 1.6 to 1.8 times too high for five of nine films with much La or Zr, and only 0.4 to 0.6 of the four highest measured constants, those of Nb₂O₅, SrTa₂O₆, LaLuO₃ and a bismuth borate.", "electronic_dielectric_constant": 4.3, "static_dielectric_constant": 15.0, "mean_born_charges_e": {"Hf": 4.75, "N": -2.7, "O": -2.3, "Si": 3.4}}, "run_times": ["r²SCAN+rVV10 relaxation, perturbation theory with a field and Allen–Feldman sums in our DFT code (98 atoms): 836 s on 16 vCPUs (AMD EPYC)."]}